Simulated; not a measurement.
{"formula": "SbO2", "space_group": "Pna2_1", "property": "lattice thermal conductivity", "of": {"temperature_K": 300}, "method": {"name": "the phonons' Boltzmann equation with three-phonon, four-phonon and isotope scattering, and wave-like tunnelling between branches, on forces from r²SCAN", "program": "The DFT code, phono3py 4.13 and FourPhonon 1.3, with our own scripts for the force constants", "known_error": "In our test of r²SCAN near 300 K on 44 crystals that are bonded in three dimensions, it lay typically 13% above single crystals' measured values and 50% above polycrystals', and one in ten was off by a factor of 2."}, "notes": ["The conductivity is a mean over directions, for the perfect lattice as it is at 0 K, whether or not that survives to this temperature.", "The force constants were fitted to the forces in 70 randomly displaced supercells, with Born charges found by perturbation theory with r²SCAN.", "The strongest bonds set the cubic forces' share, which says little of a loosely held atom.", "The carriers' medians are weighted by the heat that each mode carries, and that of the free path needn't be the product of the other two. These medians follow whichever modes still carry the heat, so more scattering can raise them.", "Branches are counted from the lowest at each wavevector.", "The phonons' mesh has 243 wavevectors, and a listed mode's share of the heat is that of all its equivalent wavevectors together. The modes nearest Γ also stand for the longer waves that the mesh misses, so their shares, and those of the lowest frequencies, depend on the mesh.", "Tunnelling between branches is in the conductivity, and is left out of the shares of the heat and of the medians.", "An element's sites are numbered in the order in which the structure lists them.", "Wavevectors q are in the reciprocal axes of the conventional cell.", "The values leave out spin–orbit coupling.", "The remaining notes are on the crystal's structure and ground state.", "The gap in r²SCAN is typically 20 to 30% too narrow, by our tests."], "structure": {"cell": {"a": 5.458, "b": 4.839, "c": 11.852}, "sites": [["Sb", "4a", 0.0228, 0.0378, 0], ["Sb", "4a", 0.1303, 0.5011, 0.2485], ["O", "4a", 0.0772, 0.8011, 0.8051], ["O", "4a", 0.1502, 0.6658, 0.4064], ["O", "4a", 0.1537, 0.2976, 0.6925], ["O", "4a", 0.1811, 0.34, 0.0942]], "relaxed_in": "r²SCAN", "starting_structure": "a measured one from the Crystallography Open Database"}, "values": {"conductivity_W_per_m_K": 5.7, "conductivity_by_axis_W_per_m_K": {"a": 7.0, "b": 5.5, "c": 4.7}, "isotopically_pure_conductivity_W_per_m_K": 5.8, "conductivity_in_100_nm_grains_W_per_m_K": 3.8, "conductivity_by_axis_within_one_100_nm_grain_W_per_m_K": {"a": 4.8, "b": 3.1, "c": 3.4}, "frequency_below_which_heat_is_carried_in_100_nm_grains_cm-1": {"50%": 81, "90%": 246}, "percent_of_heat_by_the_lowest_three_branches_in_100_nm_grains": 45, "lattice_thermal_diffusivity_mm2_per_s": 2.4, "isochoric_heat_capacity_MJ_per_m3_K": 2.42, "heat_carriers": {"median_free_path_nm": 44, "median_speed_km_per_s": 2.7, "median_lifetime_ps": 16, "percent_of_heat_capacity_that_carries_half_the_heat": 0.69}, "frequency_below_which_heat_is_carried_cm-1": {"50%": 55, "90%": 185}, "percent_of_heat_by_frequency_cm-1": {"0 to 50": 46, "50 to 100": 24, "100 to 150": 14, "150 to 200": 7, "200 to 250": 3, "250 to 300": 2, "over 300": 4}, "percent_of_heat_by_branch": {"1": 25, "2": 25, "3": 13, "4": 2, "5": 3, "6": 1, "7 to 72": 31}, "modes_that_carry_the_most_heat": [{"branch": 3, "at": "q = (0, 1/9, 0)", "equivalent_wavevectors": 2, "frequency_cm-1": 39, "speed_km_per_s": 4.9, "lifetime_ps": 76, "percent_of_heat": 6.6}, {"branch": 1, "at": "q = (0, 1/9, 1/3)", "equivalent_wavevectors": 4, "frequency_cm-1": 38, "speed_km_per_s": 3.0, "lifetime_ps": 54, "percent_of_heat": 3.5}, {"branch": 2, "at": "q = (1/9, 1/9, 1/3)", "equivalent_wavevectors": 8, "frequency_cm-1": 50, "speed_km_per_s": 3.2, "lifetime_ps": 25, "percent_of_heat": 3.1}, {"branch": 2, "at": "q = (1/9, 0, 0)", "equivalent_wavevectors": 2, "frequency_cm-1": 27, "speed_km_per_s": 3.8, "lifetime_ps": 70, "percent_of_heat": 2.9}, {"branch": 3, "at": "q = (1/9, 0, 0)", "equivalent_wavevectors": 2, "frequency_cm-1": 38, "speed_km_per_s": 5.2, "lifetime_ps": 34, "percent_of_heat": 2.8}, {"branch": 2, "at": "q = (1/9, 1/9, 0)", "equivalent_wavevectors": 4, "frequency_cm-1": 31, "speed_km_per_s": 2.9, "lifetime_ps": 54, "percent_of_heat": 2.7}, {"branch": 2, "at": "q = (1/9, 0, 1/3)", "equivalent_wavevectors": 4, "frequency_cm-1": 41, "speed_km_per_s": 3.4, "lifetime_ps": 31, "percent_of_heat": 2.6}, {"branch": 2, "at": "q = (0, 1/9, 0)", "equivalent_wavevectors": 2, "frequency_cm-1": 30, "speed_km_per_s": 3.5, "lifetime_ps": 59, "percent_of_heat": 2.6}], "heat_capacity_weighted_anharmonic_linewidth_percent_of_frequency": 1.6, "cubic_forces_at_classical_thermal_displacements_percent_of_harmonic": 13, "four_phonon_percent_of_heat_carrying_phonons_scattering": 6, "tunnelling_percent_of_conductivity": 7}, "ground_state": {"method": "r²SCAN", "program": "dft", "energy_above_hull_meV_per_atom": 0, "magnetic_order": "none"}, "notes_on_the_results": {"notes": ["The conductivity would be 6% higher without four-phonon scattering, and 1% lower in the relaxation-time approximation.", "Our own correction for the longest sound waves, which phono3py's mesh samples poorly, gives 15% of the conductivity.", "The grains' walls are taken to scatter every phonon. The conductivity in grains includes 0.42 W/(m K) of tunnelling, which was calculated again with the walls' scattering added to the modes' widths. The values by axis within one grain include tunnelling.", "Tunnelling isn't calculated again for the mean values without four-phonon scattering and with one isotope of each element, but is held at 0.41 W/(m K).", "By the fitted force constants, the lowest optical mode at Γ is 56 cm⁻¹, with 85% of its kinetic energy on Sb (55% on Sb1 and 30% on Sb2) and 15% on O; and the lowest mode of the waves that double the cell, at q = (0, 0, 1/2), is 39 cm⁻¹, moving the atoms mostly along b, with 81% of its kinetic energy on Sb (42% on Sb1 and 38% on Sb2) and 19% on O. Under 40 cm⁻¹ the fit can be off by tens of cm⁻¹, and can hide a weak instability. A mode can be low because its atoms are heavy, so these shares needn't show which atom is held most loosely.", "A separate calculation of its harmonic spectrum, by frozen waves, found no imaginary mode at its own wavevectors."]}, "run_times": {"this_property": ["Drawing of randomly displaced supercells: 3 s on 4 vCPUs (AMD EPYC).", "r²SCAN single point, 72 runs: from 6 s (96 atoms, 2 k-points) to 39 s (120 atoms, 2×2×2 k-mesh) on 16 vCPUs (AMD EPYC), summing to 16 min.", "r²SCAN single point, 2 runs (72 atoms, 3 k-points): 20 s each on 4 vCPUs (AMD EPYC).", "r²SCAN DFPT permittivity and Born charges with their ground state (24 atoms, 48 k-points, further k-points of its own for the field's response): 29 s on 16 vCPUs (AMD EPYC).", "phono3py and FourPhonon, phonon Boltzmann transport with three-phonon scattering and randomly sampled four-phonon processes, after a fit of force constants to given forces (24 atoms, 243 three-phonon q-points): 10 min on 16 vCPUs (AMD EPYC).", "Together these used 7.1 vCPU-hours."]}}